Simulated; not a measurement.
{"formula": "Ag2CoAlF7", "space_group": "P-1", "property": "refractive index and optical absorption", "method": {"name": "r²SCAN+U by independent particles, moved to HSE06's gap, without excitons, local fields, phonons or spin–orbit coupling", "program": "dft", "known_error": "We have no test on magnets, and in our tests on 54 other crystals with direct gaps over 1.2 eV, it missed the refractive index measured below the gap by 3% on average."}, "notes": ["In a magnet one shift for all transitions is crude, and those within an ion's own shell, which colour many such crystals, are missing.", "The onsets share the error of HSE06's gap. In our tests on 44 magnetic insulators of 3d metals, HSE06 missed the measured gap, mostly an edge of absorption, by 0.7 eV on average, and was usually too wide.", "The remaining notes are on the crystal's structure and ground state.", "In our tests on five chlorides and bromides, the gap in r²SCAN with a U was up to 1.5 eV too narrow. We have tested no fluoride, whose gap may be several eV too narrow.", "r²SCAN+U can choose the wrong magnetic order, or give one to a crystal that really has none.", "With a U, an order of the d orbitals can distort a crystal far more than it really does."], "structure": {"cell": {"a": 7.215, "b": 7.265, "c": 7.282, "alpha": 88.22, "beta": 60.38, "gamma": 60.71}, "sites": [["Ag", "1a", 0, 0, 0], ["Ag", "1b", 0, 0, 0.5], ["Ag", "1c", 0, 0.5, 0], ["Ag", "1d", 0.5, 0, 0], ["Co", "1g", 0, 0.5, 0.5], ["Co", "1h", 0.5, 0.5, 0.5], ["Al", "1e", 0.5, 0.5, 0], ["Al", "1f", 0.5, 0, 0.5], ["F", "2i", 0.1294, 0.6218, 0.6202], ["F", "2i", 0.2336, 0.1835, 0.4813], ["F", "2i", 0.2659, 0.7945, 0.1255], ["F", "2i", 0.2725, 0.435, 0.1811], ["F", "2i", 0.3115, 0.1271, 0.7952], ["F", "2i", 0.3852, 0.8205, 0.5623], ["F", "2i", 0.3984, 0.5127, 0.8163]], "relaxed_in": "r²SCAN+U (U = 2.3 eV on Co)", "starting_structure": "a calculated one from the Materials Cloud three-dimensional crystals database, as copied in the data set Massive Atomic Diversity"}, "values": {"refractive_index_at_long_wavelengths": 1.58, "electronic_permittivity": 2.48, "refractive_index_at_589_nm": 1.59, "birefringence_at_long_wavelengths": 0.006, "birefringence_at_589_nm": 0.007, "abbe_number": 53, "onset_of_direct_absorption_at_1_per_μm_eV": 4.34, "onset_above_band_gap_eV": 1.08, "onset_of_direct_absorption_at_10_per_μm_eV": 6.65, "direct_absorption_at_589_nm_per_μm": 0, "efficiency_of_an_ideal_solar_cell_0.5_μm_thick_by_direct_absorption_percent": 0.2}, "ground_state": {"method": "r²SCAN+U", "program": "dft", "energy_above_hull_meV_per_atom": 6, "magnetic_order": "ferrimagnetic"}, "notes_on_the_results": {"notes": ["Every transition is moved up by 1.03 eV, which makes the least direct gap 3.26 eV, as in HSE06. That is also its band gap.", "The transition across r²SCAN+U's least direct gap, at Γ, is forbidden or nearly so: its Kane energy 2|p|²/m is under 0.01 eV. No transition at that point up to 3.0 eV higher has a mean Kane energy of 1 eV.", "Direct absorption that is under 1 per μm, but can still matter in a thick piece, begins at the least direct gap of 3.26 eV.", "Some polarisation reaches 1 per μm at 4.24 eV, and at 4.53 eV all of them do, a spread of 0.29 eV. The first polarisation lies at 62° from c and the last at 31° from a, 89° apart.", "Up to 10 eV, the mean ε₂, smoothed, has a peak of 1.7 at 9.6 eV.", "The remaining notes are on the crystal's structure and ground state.", "The crystal's structure is within 0.1 Å of space group C2/c.", "The crystal's relaxation began in space group Imma with 22 atoms in the primitive cell, and didn't keep that symmetry.", "Its opposed Co moments are equal, as in an antiferromagnet, and it counts as ferrimagnetic only because no symmetry relates their sites."]}, "run_times": {"this_property": ["HSE06 single point (22 atoms, 3×3×3 k-mesh, spin-polarised): 83 s on 16 vCPUs (AMD EPYC).", "r²SCAN+U single point with independent-particle optics, 2 runs (22 atoms, 150 k-points, spin-polarised): 1.7 min (1 k-point for the optics, 41 empty bands) and 9.7 min (72 empty bands) on 16 vCPUs (AMD EPYC).", "Together these used 3.4 vCPU-hours."]}}